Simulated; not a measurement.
{"fragment": "H", "formula": "H", "covered_by": "Si*, 24 in the cell, or 17.7 a nm²", "face": "Mo₃Si(110)", "about": "Part of a network of reactions for the thermal atomic layer deposition of Mo3Si on itself. The slab was cut from the crystal at rev-vdW-DF2's lattice (a = 4.891 Å), and is 6.7 Å thick, with its lowest 44% of atoms held and Si outermost. In rev-vdW-DF2 it had the lowest surface energy of 15 endings of 5 low-index faces that aren't polar, each in its smallest cell, at chemical potentials midway between those of the film's equilibria with its two neighbouring solids. In rev-vdW-DF2's tests of this slab with Cl, CO and an adatom, a finer k-mesh than the energies' moved an energy of adsorption by up to 0.008 eV (0.5%), a wider cell (where the site was the same) by 0.005 eV (0.3%), and more held layers by 0.05 eV (3.1%), where the percentages are of those energies' mean size.", "method": "Plane-wave PAW DFT in our DFT code. rev-vdW-DF2 made the structures and vibrations, from starts that learned potentials proposed, and r²SCAN+rVV10, optB88-vdW and RPBE are single points on those structures. optB88-vdW is close kin to rev-vdW-DF2, so their agreement shows little. RPBE has no dispersion, so it binds large fragments too weakly, to the slab and to each other. A star marks what is adsorbed. Energies are electronic, with no zero-point energy unless they say so. PET-MAD ran with D3 dispersion. The slab is Mo48Si24, with its lowest 32 atoms held, in a cell of 1.35 nm² by 25 Å, with a dipole correction. Its k-mesh is 2×2 shifted for structures and 3×3 shifted for energies, which are extrapolated from a Gaussian smearing of 0.2 eV. Each energy had a search for lower electronic states. rev-vdW-DF2's also tested for a magnet, and the other methods have spin only where it found one. In a bond or a structure the slab's atoms are marked (s) and the layer's (l), and z is from the slab's highest atom under the layer alone. Atoms count as bonded within 1.22 times the sum of their covalent radii plus 0.1 Å, and hollows of different stacking aren't told apart. Wavenumbers are with the slab held still, so by the reduced mass the stretch of a bond to one of its atoms is too low, by up to about half where that atom is much the lighter. The layer is held still too, so the stretch of a heavy atom's bond to one of its light atoms can be several times too low. The layer serves as the surface. Its atoms stay near their places in the lowest arrangement found in which all touch the slab, and none of the slab's moves by over about 1.8 Å. Each energy is taken against that layer alone. Whatever the equation names is added to the whole layer. Whether such a layer would form, or last at a process's temperature, isn't tested here.", "the_layer_alone_in_rev-vdW-DF2": {"copies_by_their_bonds": {"Si to 1 Si": 7, "Si to 3 Mo and 2 Si": 5, "Si to 2 Mo and 2 Si": 4, "Si to 1 Mo": 3, "Si to 2 Mo and 1 Si": 2, "Si to 3 Mo and 1 Si": 2, "Si to 3 Mo and 3 Si": 1}, "contacts_of_bonding_length_between_copies": {"Si–Si": 40}}, "known_errors": ["Against 9 binding energies of H, O and small molecules on Ru, Rh and Ir, derived from measurements, the mean absolute error was 0.33 eV (29% of the mean size) in rev-vdW-DF2, 0.49 (43%) in r²SCAN+rVV10, 0.33 (29%) in optB88-vdW and 0.29 (25%) in RPBE. In rev-vdW-DF2, all of them were too strong. RPBE's error is mostly that of NH₃ and two alkanes, which it binds too weakly or not at all. In rev-vdW-DF2, 7 differences between them of over 0.2 eV (0.61 on average) were 25% off, and 100% had the right sign. So rev-vdW-DF2 missed our pass mark (0.2 eV and 25%, with differences under 50% off and 85% right in sign). Trends between faces are barely tested. No measured case had a halogen, a precursor or a large ligand, or was on Mo or a compound.", "That check is of clean faces. Among spectators only two values were checked, water's binding among O on Ru and CO's barrier to burning among O on Rh (with 0.44 of a layer, against the measured 0.5), and the mean absolute error was 0.18 eV (20% of the mean size) in rev-vdW-DF2, 0.33 (37%) in r²SCAN+rVV10, 0.18 (21%) in optB88-vdW and 0.27 (30%) in RPBE. These are too few for a pass.", "A lower arrangement may exist. A fragment that is no step's reactant has seldom had such a start.", "Of 161 random states and tops on covered faces, a search twice as long from another seed found one lower by over 0.1 eV for 29 (18%), by 1.12 eV at most, and only a higher one for 25. It found one for 1 of the 2 that had none.", "In 14 random cases with no spin in the narrower cells, VASP's r²SCAN+rVV10 gave the saddles' heights over their two ends within 0.008 eV of this program's on average (1.0% of their mean size), and 0.04 eV at worst."], "search": "The learned potential PET-MAD relaxed 32 starts. Another learned potential relaxed the lowest again, with more starts. DFT relaxed 3 of the proposed structures.", "reaction": "0.5 H2(g) → H*", "its_energy_eV": {"covered": {"rev-vdW-DF2": -0.36, "r²SCAN+rVV10": -0.5, "optB88-vdW": -0.39, "RPBE": -0.29, "range": "0.21 eV, 55% of their mean size (0.14 eV without RPBE)", "signs": "agree"}, "clean": {"rev-vdW-DF2": -0.09, "r²SCAN+rVV10": -0.14, "optB88-vdW": -0.02, "RPBE": 0.07}}, "rise_from_the_clean_face_eV": {"rev-vdW-DF2": -0.27, "r²SCAN+rVV10": -0.35, "optB88-vdW": -0.37, "RPBE": -0.36, "range": "0.10 eV, 30% of their mean size (0.10 eV without RPBE)", "signs": "agree"}, "in_rev-vdW-DF2": {"bonded": "H to 1 Si", "bonded_on_the_clean_face": "H to 3 Mo", "bonds_to_the_slab_Å": {"H1–Si(l)": [1.52]}, "bader_charge_e": -0.6, "work_function_eV": {"the_layer_alone": 4.65, "with_it": 4.67}, "wavenumbers_cm-1": "485 612 1953", "structure_Å": "H1 0.00 0.00 3.37; Si(l) 0.61 -0.96 2.38"}, "notes_on_the_results": {"doubts": ["H* moves an atom of the slab or the layer by 1.45 Å, so it doesn't simply lie on the face as that was cut."]}, "run_times": ["a search for a fragment's layers with the learned potential PET-MAD (104 atoms): 2,033 s on 16 vCPUs (AMD EPYC).", "anneals by molecular dynamics, and relaxations with a learned potential, and not DFT (96 atoms): 96 s on one shared H100.", "relaxations with a learned potential, and not DFT, 2 runs (96 to 97 atoms): 3 to 8 s each on one shared H100.", "rev-vdW-DF2 relaxation of a slab in our DFT code, 8 runs (96 to 97 atoms): 72 to 278 s each on 16 vCPUs (AMD EPYC, Intel Xeon).", "rev-vdW-DF2 single point on a slab in our DFT code, with a search for lower electronic states, 4 runs (96 to 97 atoms): 51 to 782 s each on 16 vCPUs (AMD EPYC, Intel Xeon).", "a search for a fragment's poses with the learned potential PET-MAD (97 atoms): 207 s on 16 vCPUs (Intel Xeon).", "r²SCAN+rVV10 single point on a slab in our DFT code, with a search for lower electronic states, 2 runs (96 to 97 atoms): 280 to 368 s each on 16 vCPUs (AMD EPYC, Intel Xeon).", "optB88-vdW single point on a slab in our DFT code, with a search for lower electronic states, 2 runs (96 to 97 atoms): 88 to 118 s each on 16 vCPUs (AMD EPYC, Intel Xeon).", "RPBE single point on a slab in our DFT code, with a search for lower electronic states, 2 runs (96 to 97 atoms): 56 to 63 s each on 16 vCPUs (AMD EPYC, Intel Xeon).", "rev-vdW-DF2 force constants of an adsorbate by finite differences in our DFT code (97 atoms): 90 s on 16 vCPUs (AMD EPYC)."]}